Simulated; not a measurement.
{"formula": "CaLaAg4Si4", "space_group": "P4/mmm", "property": "plasma frequency and Fermi velocity", "method": {"name": "r²SCAN", "program": "The DFT code and BoltzTraP2 26.3.1", "known_error": "In our tests on 28 metals, its plasma frequencies missed the measured ones by 13% in the median and were mostly too high, most of all in the magnets Fe and FeSn, at 1.7 and 2.6 times the measured."}, "notes": ["BoltzTraP2 interpolated the bands from 252 irreducible k-points. The sums over the Fermi surface are at 300 K, without spin–orbit coupling. The plasma frequency is Drude's, unscreened. All electrons are taken to have one mean free path λ, which isn't calculated. Correlations that make electrons heavier are left out."], "values": {"plasma_frequency_eV": 4.27, "rms_fermi_velocity_1e5_m_per_s": 7.17, "resistivity_times_mean_free_path_1e-16_ohm_m2": 20.3, "lowest_plasma_frequency_eV": 3.93, "highest_plasma_frequency_eV": 4.42, "resistivity_times_mean_free_path_along_best_axis_1e-16_ohm_m2": 19.4, "resistivity_times_mean_free_path_along_worst_axis_1e-16_ohm_m2": 22.2}, "structure": {"cell": {"a": 4.279, "c": 10.598}, "sites": [["Ca", "1a", 0, 0, 0], ["La", "1d", 0.5, 0.5, 0.5], ["Ag", "4i", 0, 0.5, 0.2454], ["Si", "2g", 0, 0, 0.3902], ["Si", "2h", 0.5, 0.5, 0.1083]], "relaxed_in": "r²SCAN", "starting_structure": "a calculated one, made by putting other elements into a structure from the Materials Project or the Crystallography Open Database and relaxing it with the learned potential PET-OMat"}, "ground_state": {"method": "r²SCAN", "program": "dft", "energy_above_hull_meV_per_atom": 2, "magnetic_order": "none"}, "notes_on_the_results": {"notes": ["The plasma frequency is 4.42 eV in the ab plane and 3.93 along c, with a root mean square of 4.27. On their own k-mesh, these sums have 0.26 states per eV and atom at the Fermi level.", "The resistivity times λ is 19.4 × 10⁻¹⁶ Ω m² in the ab plane and 22.2 along c, with a harmonic mean of 20.3."]}, "run_times": {"this_property": ["r²SCAN single point with band energies (10 atoms, 256 k-points, bands at 50 k-points): 19 s on 4 vCPUs (AMD EPYC).", "r²SCAN single point with band energies, 4 runs (10 atoms, 256 k-points): from 11 s (bands at 115 k-points) to 18 s (bands at 320 k-points) on 16 vCPUs (AMD EPYC), summing to 59 s.", "BoltzTraP2, band interpolation and Boltzmann transport, 3 runs (10 atoms, 4 bands): from 6 s (50 irreducible k-points) to 7 s (252 irreducible k-points) on 4 vCPUs (Intel Xeon), summing to 19 s.", "Together these used 18 vCPU-minutes."]}}